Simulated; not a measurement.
{"formula": "PrOBr", "space_group": "P4/nmm", "property": "point defect", "of": {"defect": "interstitial Pr"}, "method": {"name": "HSE06 supercell at one k-point, with the atoms held where r²SCAN+rVV10 left them after a search in PBEsol, and corrected for its size, with the 4f electrons of Pr held in the core, as many as Pr³⁺ has", "program": "VASP 6.6.1, with our DFT code for the band gap and the permittivities, and pydefect 0.10.1 for the correction", "known_error": "This sort of defect wasn't checked systematically, but donors' levels deeper than 0.1 eV were 0.3 eV from measured ones on average, and anion vacancies' 0.5 eV; any level at which the 4f shell of Pr gains or loses an electron is missing, and so is any charge that needs one."}, "notes": ["Charges from +3 to −3 were calculated, in a supercell of 48 atoms whose images lie 11.0 Å apart. There, at one mean-value k-point, away from Γ, VASP relaxed 21 defect structures with PBEsol, and then, with r²SCAN+rVV10, the best at each charge that the defect held. A relaxation stops, often at its first step in the second functional, once it is predicted to gain under 4 meV more in the first or 8 meV in the second, and that gain is counted. One that runs out of steps may have up to 50 meV left. The size correction (after Kumagai and Oba) uses a static permittivity of 10.6 to 13.8 by axis.", "Each charge's spin was chosen at a k-point that splits degenerate levels, and in PBEsol unless another came close there, so a higher one may be the true one. Only its likeliest places were calculated, so a lower one may have been missed. Only the nearest neighbours are listed, so longer bonds may be left out.", "The remaining notes are on the crystal's structure and ground state.", "Pr is calculated as trivalent, with its 4f electrons held in the core, so their moment and levels are left out. Its PAW file is pslibrary's, regenerated with an added f projector that was set by agreement with VASP.", "Pr's filled 4f level can really lie above the anions' bands, and narrow the gap greatly.", "The gap in r²SCAN+rVV10 is usually too narrow, unless a real 4f level lies inside it."], "caution": "Some of these results are doubtful; see the notes after them.", "values": {"host_band_gap_eV": 5.53, "stable_charges": [3, 2, 1, 0, -1, -2], "transition_levels": [{"charges": "+3/+2", "above_valence_band_eV": 2.52, "below_conduction_band_eV": 3.01}, {"charges": "+2/+1", "above_valence_band_eV": 3.39, "below_conduction_band_eV": 2.14}, {"charges": "+1/0", "above_valence_band_eV": 3.95, "below_conduction_band_eV": 1.58}, {"charges": "0/-1", "above_valence_band_eV": 4.75, "below_conduction_band_eV": 0.78}, {"charges": "-1/-2", "above_valence_band_eV": 5.35, "below_conduction_band_eV": 0.18}]}, "structure": {"origin_choice": 2, "cell": {"a": 4.107, "c": 7.364}, "sites": [["Pr", "2c", 0.25, 0.25, 0.1613], ["O", "2a", 0.75, 0.25, 0], ["Br", "2c", 0.25, 0.25, 0.636]], "relaxed_in": "r²SCAN+rVV10", "starting_structure": "a measured one from the Crystallography Open Database"}, "ground_state": {"method": "r²SCAN+rVV10", "program": "our DFT code", "energy_above_hull_meV_per_atom": 0, "magnetic_order_without_4f_moments": "none"}, "notes_on_the_results": {"notes": ["VASP then ran HSE06 on seven of the defect's structures and on the perfect cell, with the atoms held. Those are the states that were stable in r²SCAN or might become so, and the hybrid hasn't tested any other charge. The valence-band top is the perfect cell's highest level, moved by r²SCAN's step from its k-point to the true top, and the gap of 5.5 eV is HSE06's by our DFT code. The 4f electrons of Pr are held in the core, so any band edge, level or trapping that they would bring is left out.", "As the Fermi level rises through the gap, the defect's charge goes from +3 to +2, then +1, then 0, then −1, then −2. (+3/+2) lies 2.52 eV above the valence-band top and 3.01 eV below the conduction-band bottom. (+2/+1) lies 3.39 eV above the valence-band top and 2.14 eV below the conduction-band bottom. (+1/0) lies 3.95 eV above the valence-band top and 1.58 eV below the conduction-band bottom. (0/−1) lies 4.75 eV above the valence-band top and 0.78 eV below the conduction-band bottom. (−1/−2) lies 5.35 eV above the valence-band top and 0.18 eV below the conduction-band bottom.", "Counting from the valence-band top, the study from r²SCAN+rVV10's energies, in the same gap, has (+3/+2) at 2.75 eV; (+2/+1) at 3.37 eV; (+1/0) at 3.94 eV; (0/−1) at 4.76 eV; (−1/−2) at 5.34 eV.", "At a charge of +3, it has 1 O at 2.29 Å and 4 Br at 2.71 to 2.84 Å, and one Pr atom has moved 0.7 Å away from it. At a charge of +2, with one unpaired electron and 68% of the atoms' spin on one Pr, it has 6 Br at 2.63 to 3.06 Å, and 2 Br atoms have moved 0.9 Å away from it. At a charge of +1, with two unpaired electrons and 66% of the atoms' spin on one Pr, it has 6 Br at 2.65 to 3.13 Å, and 2 Br atoms have moved 0.9 Å away from it. At a charge of 0, with three unpaired electrons and 62% of the atoms' spin on one Pr, it has 6 Br at 2.71 to 3.17 Å and 2 Pr at 3.19 Å, and 2 Br atoms have moved 1.0 Å away from it. At a charge of −1, with two unpaired electrons and 60% of the atoms' spin on one Pr, it has 6 Br at 2.73 to 3.19 Å and 2 Pr at 3.18 Å, and 2 Br atoms have moved 1.0 Å away from it.", "At a charge of −3, HSE06 leaves a force of 0.7 eV/Å, net of any in the perfect cell, on an atom of a localised state that misses being stable by 0.16 eV, so that state might gain up to some tenths of an eV by relaxing.", "At a charge of −3 at least one starting structure didn't settle, or rearranged the whole cell, and is left out. That near the conduction-band bottom, and at so high a charge, (−1/−2) may not lie in the gap at all, given the error of the correction for the cell's size.", "In r²SCAN another spin lay about as low at a charge of +1 and 0. The hybrid wasn't run with that spin, so such a charge may be more stable than it seems here.", "HSE06 often makes so wide a gap too narrow, by a few tenths of an eV or, in the widest, by over 2 eV, so levels may lie further from one edge or both than is given, and one just inside the true gap may be missed."]}, "run_times": {"this_property": ["Our DFT code, r²SCAN single point, 2 runs (6 atoms): 6 s (64 k-points) and 9 s (294 k-points) on 4 vCPUs (AMD EPYC).", "Our DFT code, r²SCAN single point with band energies, 3 runs (6 atoms): from 5 s (144 k-points, bands at 4 k-points) to 8 s (64 k-points, bands at 66 k-points) on 4 vCPUs (AMD EPYC), summing to 20 s.", "Our DFT code, HSE06 single point with band energies (6 atoms, 75 k-points, bands at 3 k-points): 34 s on 16 vCPUs (AMD EPYC).", "Our DFT code, r²SCAN DFPT Γ-point phonons, permittivity and Born charges with their ground state (6 atoms, 64 k-points, 64-point k-mesh for the field's response in a reduced basis, 288-point k-mesh for the sum of the electric susceptibility): 91 s on 4 vCPUs (AMD EPYC).", "pydefect, finite-size charge corrections, 30 runs: 1 to 3 s each on 4 vCPUs, summing to 61 s.", "Its runs, timed or not, include those on the perfect crystal, and the semilocal search for the defect's structures."]}}